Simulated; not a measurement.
{"formula": "C14H8Br6", "space_group": "P-1", "property": "electric field gradients and quadrupole couplings", "method": {"name": "r²SCAN+rVV10", "program": "dft", "known_error": "In our tests on 74 crystals, 83 quadrupole couplings of various elements lay typically 10% from the measured ones, and within 25% four times in five, though small ones can be far off."}, "notes": ["The gradients are for atoms at rest. Vzz is the tensor's principal value of largest size. A coupling is the size of eQVzz/h, for the isotope's tabulated quadrupole moment Q (Stone, IAEA, INDC(NDS)-0833, 2021). A site's number counts its element's sites in the structure's order.", "Our tests had no ²H. Where water or a CH₃, NH₃ or NH₄ group turns, a measured coupling is an average, and can be far smaller.", "The remaining notes are on the crystal's structure and ground state.", "In a crystal of molecules, the gap in r²SCAN+rVV10 was typically 35 to 45% narrower than by G₀W₀ in our tests."], "structure": {"cell": {"a": 7.751, "b": 8.323, "c": 13.182, "alpha": 79.35, "beta": 81.62, "gamma": 73.45}, "sites": [["C", "2i", 0.0074, 0.2178, 0.4827], ["C", "2i", 0.0155, 0.8052, 0.4109], ["C", "2i", 0.0804, 0.6084, 0.6858], ["C", "2i", 0.0961, 0.6367, 0.5761], ["C", "2i", 0.1403, 0.6816, 0.3584], ["C", "2i", 0.1819, 0.4546, 0.8565], ["C", "2i", 0.1893, 0.4704, 0.7422], ["C", "2i", 0.2268, 0.5125, 0.5228], ["C", "2i", 0.2433, 0.5388, 0.4133], ["C", "2i", 0.3193, 0.3456, 0.6897], ["C", "2i", 0.3347, 0.3696, 0.5824], ["C", "2i", 0.3628, 0.3722, 0.8983], ["C", "2i", 0.4405, 0.1961, 0.7496], ["C", "2i", 0.4415, 0.201, 0.8646], ["H", "2i", 0.0648, 0.0821, 0.6329], ["H", "2i", 0.1059, 0.1236, 0.4427], ["H", "2i", 0.1198, 0.5748, 0.8842], ["H", "2i", 0.1548, 0.6984, 0.2743], ["H", "2i", 0.3394, 0.4442, 0.3725], ["H", "2i", 0.3525, 0.3628, 0.9824], ["H", "2i", 0.3612, 0.1206, 0.9109], ["H", "2i", 0.4237, 0.8285, 0.2905], ["Br", "2i", 0.0081, 0.3171, 0.9235], ["Br", "2i", 0.0987, 0.2319, 0.2423], ["Br", "2i", 0.3172, 0.9103, 0.0902], ["Br", "2i", 0.3758, 0.9789, 0.7465], ["Br", "2i", 0.4969, 0.7946, 0.4899], ["Br", "2i", 0.4878, 0.4671, 0.1532]], "relaxed_in": "r²SCAN+rVV10", "starting_structure": "a measured one from the Crystallography Open Database"}, "values": {"sites": {"C1": {"Vzz_1e21_V_per_m2": 2.86, "asymmetry": 0.37}, "C2": {"Vzz_1e21_V_per_m2": 3.41, "asymmetry": 0.09}, "C3": {"Vzz_1e21_V_per_m2": -3.09, "asymmetry": 0.74}, "C4": {"Vzz_1e21_V_per_m2": 2.31, "asymmetry": 0.42}, "C5": {"Vzz_1e21_V_per_m2": 3.31, "asymmetry": 0.09}, "C6": {"Vzz_1e21_V_per_m2": 4.4, "asymmetry": 0.41}, "C7": {"Vzz_1e21_V_per_m2": 1.52, "asymmetry": 0.47}, "C8": {"Vzz_1e21_V_per_m2": 2.23, "asymmetry": 0.45}, "C9": {"Vzz_1e21_V_per_m2": 3.0, "asymmetry": 0.36}, "C10": {"Vzz_1e21_V_per_m2": 1.38, "asymmetry": 0.69}, "C11": {"Vzz_1e21_V_per_m2": -3.04, "asymmetry": 0.69}, "C12": {"Vzz_1e21_V_per_m2": 4.01, "asymmetry": 0.36}, "C13": {"Vzz_1e21_V_per_m2": 4.01, "asymmetry": 0.45}, "C14": {"Vzz_1e21_V_per_m2": 3.99, "asymmetry": 0.49}, "H1": {"Vzz_1e21_V_per_m2": 2.86, "asymmetry": 0.06, "isotope": "2H", "quadrupole_coupling_size_MHz": 0.197, "highest_NQR_line_MHz": 0.151}, "H2": {"Vzz_1e21_V_per_m2": 2.86, "asymmetry": 0.07, "isotope": "2H", "quadrupole_coupling_size_MHz": 0.198, "highest_NQR_line_MHz": 0.152}, "H3": {"Vzz_1e21_V_per_m2": 2.67, "asymmetry": 0.01, "isotope": "2H", "quadrupole_coupling_size_MHz": 0.185, "highest_NQR_line_MHz": 0.139}, "H4": {"Vzz_1e21_V_per_m2": 2.82, "asymmetry": 0.05, "isotope": "2H", "quadrupole_coupling_size_MHz": 0.195, "highest_NQR_line_MHz": 0.149}, "H5": {"Vzz_1e21_V_per_m2": 2.85, "asymmetry": 0.07, "isotope": "2H", "quadrupole_coupling_size_MHz": 0.197, "highest_NQR_line_MHz": 0.151}, "H6": {"Vzz_1e21_V_per_m2": 2.66, "asymmetry": 0.01, "isotope": "2H", "quadrupole_coupling_size_MHz": 0.184, "highest_NQR_line_MHz": 0.139}, "H7": {"Vzz_1e21_V_per_m2": 2.6, "asymmetry": 0.0, "isotope": "2H", "quadrupole_coupling_size_MHz": 0.18, "highest_NQR_line_MHz": 0.135}, "H8": {"Vzz_1e21_V_per_m2": 2.66, "asymmetry": 0.02, "isotope": "2H", "quadrupole_coupling_size_MHz": 0.184, "highest_NQR_line_MHz": 0.139}, "Br1": {"Vzz_1e21_V_per_m2": 73.0, "asymmetry": 0.0, "Vzz_axis": "towards a neighbouring C", "isotope": "79Br", "quadrupole_coupling_size_MHz": 545, "highest_NQR_line_MHz": 272}, "Br2": {"Vzz_1e21_V_per_m2": 75.5, "asymmetry": 0.15, "Vzz_axis": "towards a neighbouring C", "isotope": "79Br", "quadrupole_coupling_size_MHz": 564, "highest_NQR_line_MHz": 283}, "Br3": {"Vzz_1e21_V_per_m2": 75.2, "asymmetry": 0.03, "Vzz_axis": "towards a neighbouring C", "isotope": "79Br", "quadrupole_coupling_size_MHz": 561, "highest_NQR_line_MHz": 281}, "Br4": {"Vzz_1e21_V_per_m2": 76.8, "asymmetry": 0.05, "Vzz_axis": "towards a neighbouring C", "isotope": "79Br", "quadrupole_coupling_size_MHz": 573, "highest_NQR_line_MHz": 287}, "Br5": {"Vzz_1e21_V_per_m2": 76.5, "asymmetry": 0.16, "Vzz_axis": "towards a neighbouring C", "isotope": "79Br", "quadrupole_coupling_size_MHz": 571, "highest_NQR_line_MHz": 287}, "Br6": {"Vzz_1e21_V_per_m2": 75.6, "asymmetry": 0.01, "Vzz_axis": "towards a neighbouring C", "isotope": "79Br", "quadrupole_coupling_size_MHz": 564, "highest_NQR_line_MHz": 282}}}, "ground_state": {"method": "r²SCAN+rVV10", "program": "dft", "energy_above_hull_meV_per_atom": 163, "magnetic_order": "none"}, "notes_on_the_results": {"notes": ["By Löwdin's projections, Br4's p orbital along the axis of Vzz holds 1.22 electrons, and the two across it 1.97 each on average; Br5's p orbital along the axis of Vzz holds 1.19 electrons, and the two across it 1.93 each on average; Br6's p orbital along the axis of Vzz holds 1.21 electrons, and the two across it 1.95 each on average. These counts move charge from anions to cations, so they compare only between sites with like neighbours, and to about 0.03 electron. In our tests such counts followed large changes of a gradient, but not always those of about 10%."]}, "run_times": {"this_property": ["r²SCAN+rVV10 single point with electric field gradients (56 atoms, 60 k-points): 45 s on 16 vCPUs (Intel Xeon).", "r²SCAN+rVV10 single point (56 atoms, 60 k-points): 33 s on 16 vCPUs (AMD EPYC).", "Together these used 21 vCPU-minutes."]}}